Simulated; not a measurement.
{"material": "amorphous Zr₀.₆Al₀.₄O₁.₁N₀.₄₇ on 4H-SiC", "family": "amorphous insulators on GaN and silicon carbide", "design": {"channel": "4H-SiC", "host": "Zr", "guest": "Al", "share": 0.4, "nitrogen": 0.3}, "what": "one periodic stack of amorphous Zr₀.₆Al₀.₄O₁.₁N₀.₄₇ and 4H-SiC(0001), with two interfaces", "formula": "Al16Zr24C120H24N22O51Si120", "method": "Quenched from the melt with the learned potential PET-MAD, and partly relaxed in r²SCAN with the channel's inner planes held. The barriers use this stack's line-up, HSE06 edges for the channel, and dielectric-dependent PBE0 edges for the vibrating glass. The channel is two mirrored halves, whose backs are capped with hydrogen and face each other across a gap.", "check_against_measurements": {"summary": "Barriers for holes were compared with 18 photoemission values from three groups, mostly of simple oxides on GaN. A change of insulator within one group's values was 0.63 eV off, against 1.03 eV for predicting no change, but among the metal oxides alone it was hardly better than predicting no change. Barriers for electrons failed the same check (1.6 eV off, no better than no change), and oxynitrides, the interface's own dipole and the other properties are unchecked.", "properties": {"barrier for holes": {"bar": "missed, with an error in a change of 0.63 eV, where 0.5 was allowed and predicting no change gives 1.03", "least_change_taken_as_resolved": "0.65 eV"}}, "failed": {"barrier for electrons": "an error in a change of 1.63 eV, against a bar of 0.50 and 1.60 for predicting no change"}}, "known_limit": "Against 12 measured cases on GaN and SiC, ten of this method's conduction edges were within about 0.8 eV, as often high as low. MgO's was about 3 eV too low, and that of an oxide of Al and Ti 1.5 eV too high. So a change in the barrier for electrons between insulators was no better than predicting none.", "caveats": ["By our own rule, a cell is partly crystallised if its cations' strongest Bragg peak is over half a perfect crystal's. Glassy ones have 0.15 to 0.4 of it, and some lie between.", "The hybrid's gaps of these glasses can miss those of real films by about 2 eV either way. Silica's is 9.9 eV against a measured 8.9 (Afanas'ev and Stesmans, 2000), and MgO's barriers on GaN are 2.3 eV for holes and 0.1 for electrons, against a measured 1.2 and 2.8 (Supardan and colleagues, 2019)."], "quench_ps": 13.8, "partly_crystallised": false, "strongest_bragg_peak_of_the_cations": 0.204, "barriers_ev": {"electrons": -0.167, "holes": 1.098}, "r2scan_gap_at_one_k_point_ev": 2.435, "largest_force_left_ev_angstrom": 0.04, "structure_from_learned_potential": {"lattice_angstrom": [[9.228, 5.328, 0.0], [-9.228, 5.328, 0.0], [0.0, 0.0, 43.762]], "sites_fractional": [["Si", 0.005, 0.5045, 0.6263], ["Si", 0.1697, 0.8388, 0.6258], ["Si", 0.9953, 0.9987, 0.6267], ["Si", 0.168, 0.3384, 0.6264], ["Si", 0.3354, 0.6704, 0.6258], ["Si", 0.3307, 0.1698, 0.6267], ["Si", 0.5044, 0.5041, 0.6269], ["Si", 0.6639, 0.8384, 0.6271], ["Si", 0.4998, 0.0082, 0.6277], ["Si", 0.6685, 0.3387, 0.6261], ["Si", 0.832, 0.6683, 0.6246], ["Si", 0.8312, 0.1724, 0.6277], ["C", 0.1689, 0.6706, 0.6117], ["C", 0.3333, 0.0046, 0.6113], ["C", 0.163, 0.1684, 0.6128], ["C", 0.3362, 0.5032, 0.6121], ["C", 0.4991, 0.8387, 0.6123], ["C", 0.5004, 0.336, 0.6122], ["C", 0.6671, 0.6718, 0.6118], ["C", 0.8321, 0.0049, 0.613], ["C", 0.6675, 0.1716, 0.6122], ["C", 0.8362, 0.5032, 0.6118], ["C", 0.9997, 0.8352, 0.6117], ["C", 0.0002, 0.3357, 0.6123], ["Si", 0.1672, 0.6674, 0.5686], ["Si", 0.3336, 0.0007, 0.5688], ["Si", 0.1658, 0.1667, 0.5691], ["Si", 0.334, 0.5005, 0.5689], ["Si", 0.4996, 0.8344, 0.5691], ["Si", 0.4999, 0.3334, 0.569], ["Si", 0.6664, 0.6676, 0.5687], ["Si", 0.8331, 0.0011, 0.5693], ["Si", 0.6666, 0.1673, 0.569], ["Si", 0.8339, 0.5002, 0.5686], ["Si", 0.0001, 0.8339, 0.5686], ["Si", 0.9997, 0.3333, 0.569], ["C", 0.1667, 0.5, 0.5544], ["C", 0.3333, 0.8333, 0.5544], ["C", 0.1667, 1.0, 0.5544], ["C", 0.3333, 0.3333, 0.5544], ["C", 0.5, 0.6667, 0.5544], ["C", 0.5, 0.1667, 0.5544], ["C", 0.6667, 0.5, 0.5544], ["C", 0.8333, 0.8333, 0.5544], ["C", 0.6667, 1.0, 0.5544], ["C", 0.8333, 0.3333, 0.5544], ["C", 0.0, 0.6667, 0.5544], ["C", 0.0, 0.1667, 0.5544], ["Si", 0.1667, 0.5, 0.5111], ["Si", 0.3333, 0.8333, 0.5111], ["Si", 0.1667, 1.0, 0.5111], ["Si", 0.3333, 0.3333, 0.5111], ["Si", 0.5, 0.6667, 0.5111], ["Si", 0.5, 0.1667, 0.5111], ["Si", 0.6667, 0.5, 0.5111], ["Si", 0.8333, 0.8333, 0.5111], ["Si", 0.6667, 1.0, 0.5111], ["Si", 0.8333, 0.3333, 0.5111], ["Si", 0.0, 0.6667, 0.5111], ["Si", 0.0, 0.1667, 0.5111], ["C", 0.1667, 0.6667, 0.4967], ["C", 0.3333, 0.0, 0.4967], ["C", 0.1667, 0.1667, 0.4967], ["C", 0.3333, 0.5, 0.4967], ["C", 0.5, 0.8333, 0.4967], ["C", 0.5, 0.3333, 0.4967], ["C", 0.6667, 0.6667, 0.4967], ["C", 0.8333, 0.0, 0.4967], ["C", 0.6667, 0.1667, 0.4967], ["C", 0.8333, 0.5, 0.4967], ["C", 0.0, 0.8333, 0.4967], ["C", 0.0, 0.3333, 0.4967], ["Si", 0.1667, 0.6667, 0.4536], ["Si", 0.3333, 0.0, 0.4536], ["Si", 0.1667, 0.1667, 0.4536], ["Si", 0.3333, 0.5, 0.4536], ["Si", 0.5, 0.8333, 0.4536], ["Si", 0.5, 0.3333, 0.4536], ["Si", 0.6667, 0.6667, 0.4536], ["Si", 0.8333, 0.0, 0.4536], ["Si", 0.6667, 0.1667, 0.4536], ["Si", 0.8333, 0.5, 0.4536], ["Si", 0.0, 0.8333, 0.4536], ["Si", 0.0, 0.3333, 0.4536], ["C", 1.0, 0.5, 0.4393], ["C", 0.1667, 0.8333, 0.4393], ["C", 0.0, 0.0, 0.4393], ["C", 0.1667, 0.3333, 0.4393], ["C", 0.3333, 0.6667, 0.4393], ["C", 0.3333, 0.1667, 0.4393], ["C", 0.5, 0.5, 0.4393], ["C", 0.6667, 0.8333, 0.4393], ["C", 0.5, 1.0, 0.4393], ["C", 0.6667, 0.3333, 0.4393], ["C", 0.8333, 0.6667, 0.4393], ["C", 0.8333, 0.1667, 0.4393], ["Si", 1.0, 0.5, 0.3961], ["Si", 0.1667, 0.8333, 0.3961], ["Si", 0.0, 0.0, 0.3961], ["Si", 0.1667, 0.3333, 0.3961], ["Si", 0.3333, 0.6667, 0.3961], ["Si", 0.3333, 0.1667, 0.3961], ["Si", 0.5, 0.5, 0.3961], ["Si", 0.6667, 0.8333, 0.3961], ["Si", 0.5, 1.0, 0.3961], ["Si", 0.6667, 0.3333, 0.3961], ["Si", 0.8333, 0.6667, 0.3961], ["Si", 0.8333, 0.1667, 0.3961], ["C", 0.1667, 0.6667, 0.3817], ["C", 0.3333, 0.0, 0.3817], ["C", 0.1667, 0.1667, 0.3817], ["C", 0.3333, 0.5, 0.3817], ["C", 0.5, 0.8333, 0.3817], ["C", 0.5, 0.3333, 0.3817], ["C", 0.6667, 0.6667, 0.3817], ["C", 0.8333, 0.0, 0.3817], ["C", 0.6667, 0.1667, 0.3817], ["C", 0.8333, 0.5, 0.3817], ["C", 0.0, 0.8333, 0.3817], ["C", 0.0, 0.3333, 0.3817], ["H", 0.1667, 0.6667, 0.3572], ["H", 0.3333, 0.0, 0.3572], ["H", 0.1667, 0.1667, 0.3572], ["H", 0.3333, 0.5, 0.3572], ["H", 0.5, 0.8333, 0.3572], ["H", 0.5, 0.3333, 0.3572], ["H", 0.6667, 0.6667, 0.3572], ["H", 0.8333, 0.0, 0.3572], ["H", 0.6667, 0.1667, 0.3572], ["H", 0.8333, 0.5, 0.3572], ["H", 0.0, 0.8333, 0.3572], ["H", 0.0, 0.3333, 0.3572], ["Si", 0.9995, 0.4988, 0.9988], ["Si", 0.1683, 0.8382, 0.9992], ["Si", 0.0018, 0.0007, 0.0001], ["Si", 0.1667, 0.3344, 0.9982], ["Si", 0.335, 0.6689, 0.0006], ["Si", 0.3342, 0.1709, 0.9964], ["Si", 0.5037, 0.5028, 0.0026], ["Si", 0.6643, 0.8338, 0.9984], ["Si", 0.5022, 0.0056, 0.9978], ["Si", 0.6682, 0.333, 0.0022], ["Si", 0.8345, 0.6682, 0.0001], ["Si", 0.8362, 0.1689, 0.0025], ["C", 0.1668, 0.6686, 0.0134], ["C", 0.3356, 0.0052, 0.0126], ["C", 0.1683, 0.1685, 0.0131], ["C", 0.3341, 0.5008, 0.0139], ["C", 0.5004, 0.8373, 0.0134], ["C", 0.4997, 0.333, 0.0145], ["C", 0.6684, 0.6701, 0.0146], ["C", 0.8336, 0.9989, 0.0143], ["C", 0.6675, 0.1668, 0.0147], ["C", 0.8348, 0.5014, 0.0145], ["C", 0.0008, 0.8344, 0.014], ["C", 0.0031, 0.3358, 0.0147], ["Si", 0.1666, 0.6671, 0.0571], ["Si", 0.3338, 0.0012, 0.0566], ["Si", 0.1672, 0.167, 0.0569], ["Si", 0.333, 0.4999, 0.0575], ["Si", 0.5001, 0.8345, 0.057], ["Si", 0.4992, 0.3325, 0.0577], ["Si", 0.6671, 0.6677, 0.0577], ["Si", 0.8334, 0.9993, 0.0575], ["Si", 0.6663, 0.1662, 0.0579], ["Si", 0.834, 0.5004, 0.0576], ["Si", 0.0002, 0.8336, 0.0574], ["Si", 0.0011, 0.3341, 0.0576], ["C", 0.1667, 0.5, 0.0718], ["C", 0.3333, 0.8333, 0.0718], ["C", 0.1667, 1.0, 0.0718], ["C", 0.3333, 0.3333, 0.0718], ["C", 0.5, 0.6667, 0.0718], ["C", 0.5, 0.1667, 0.0718], ["C", 0.6667, 0.5, 0.0718], ["C", 0.8333, 0.8333, 0.0718], ["C", 0.6667, 1.0, 0.0718], ["C", 0.8333, 0.3333, 0.0718], ["C", 0.0, 0.6667, 0.0718], ["C", 0.0, 0.1667, 0.0718], ["Si", 0.1667, 0.5, 0.1151], ["Si", 0.3333, 0.8333, 0.1151], ["Si", 0.1667, 1.0, 0.1151], ["Si", 0.3333, 0.3333, 0.1151], ["Si", 0.5, 0.6667, 0.1151], ["Si", 0.5, 0.1667, 0.1151], ["Si", 0.6667, 0.5, 0.1151], ["Si", 0.8333, 0.8333, 0.1151], ["Si", 0.6667, 1.0, 0.1151], ["Si", 0.8333, 0.3333, 0.1151], ["Si", 0.0, 0.6667, 0.1151], ["Si", 0.0, 0.1667, 0.1151], ["C", 0.1667, 0.6667, 0.1295], ["C", 0.3333, 0.0, 0.1295], ["C", 0.1667, 0.1667, 0.1295], ["C", 0.3333, 0.5, 0.1295], ["C", 0.5, 0.8333, 0.1295], ["C", 0.5, 0.3333, 0.1295], ["C", 0.6667, 0.6667, 0.1295], ["C", 0.8333, 0.0, 0.1295], ["C", 0.6667, 0.1667, 0.1295], ["C", 0.8333, 0.5, 0.1295], ["C", 0.0, 0.8333, 0.1295], ["C", 0.0, 0.3333, 0.1295], ["Si", 0.1667, 0.6667, 0.1726], ["Si", 0.3333, 0.0, 0.1726], ["Si", 0.1667, 0.1667, 0.1726], ["Si", 0.3333, 0.5, 0.1726], ["Si", 0.5, 0.8333, 0.1726], ["Si", 0.5, 0.3333, 0.1726], ["Si", 0.6667, 0.6667, 0.1726], ["Si", 0.8333, 0.0, 0.1726], ["Si", 0.6667, 0.1667, 0.1726], ["Si", 0.8333, 0.5, 0.1726], ["Si", 0.0, 0.8333, 0.1726], ["Si", 0.0, 0.3333, 0.1726], ["C", 1.0, 0.5, 0.1869], ["C", 0.1667, 0.8333, 0.1869], ["C", 0.0, 0.0, 0.1869], ["C", 0.1667, 0.3333, 0.1869], ["C", 0.3333, 0.6667, 0.1869], ["C", 0.3333, 0.1667, 0.1869], ["C", 0.5, 0.5, 0.1869], ["C", 0.6667, 0.8333, 0.1869], ["C", 0.5, 1.0, 0.1869], ["C", 0.6667, 0.3333, 0.1869], ["C", 0.8333, 0.6667, 0.1869], ["C", 0.8333, 0.1667, 0.1869], ["Si", 1.0, 0.5, 0.2301], ["Si", 0.1667, 0.8333, 0.2301], ["Si", 0.0, 0.0, 0.2301], ["Si", 0.1667, 0.3333, 0.2301], ["Si", 0.3333, 0.6667, 0.2301], ["Si", 0.3333, 0.1667, 0.2301], ["Si", 0.5, 0.5, 0.2301], ["Si", 0.6667, 0.8333, 0.2301], ["Si", 0.5, 1.0, 0.2301], ["Si", 0.6667, 0.3333, 0.2301], ["Si", 0.8333, 0.6667, 0.2301], ["Si", 0.8333, 0.1667, 0.2301], ["C", 0.1667, 0.6667, 0.2446], ["C", 0.3333, 0.0, 0.2446], ["C", 0.1667, 0.1667, 0.2446], ["C", 0.3333, 0.5, 0.2446], ["C", 0.5, 0.8333, 0.2446], ["C", 0.5, 0.3333, 0.2446], ["C", 0.6667, 0.6667, 0.2446], ["C", 0.8333, 0.0, 0.2446], ["C", 0.6667, 0.1667, 0.2446], ["C", 0.8333, 0.5, 0.2446], ["C", 0.0, 0.8333, 0.2446], ["C", 0.0, 0.3333, 0.2446], ["H", 0.1667, 0.6667, 0.269], ["H", 0.3333, 0.0, 0.269], ["H", 0.1667, 0.1667, 0.269], ["H", 0.3333, 0.5, 0.269], ["H", 0.5, 0.8333, 0.269], ["H", 0.5, 0.3333, 0.269], ["H", 0.6667, 0.6667, 0.269], ["H", 0.8333, 0.0, 0.269], ["H", 0.6667, 0.1667, 0.269], ["H", 0.8333, 0.5, 0.269], ["H", 0.0, 0.8333, 0.269], ["H", 0.0, 0.3333, 0.269], ["O", 0.6598, 0.7495, 0.8946], ["O", 0.4466, 0.3344, 0.8597], ["N", 0.8303, 0.3158, 0.7278], ["Zr", 0.5346, 0.1785, 0.9284], ["O", 0.2648, 0.8366, 0.7269], ["O", 0.3052, 0.4595, 0.7814], ["O", 0.6641, 0.3372, 0.9641], ["Zr", 0.7918, 0.1963, 0.7718], ["N", 0.0364, 0.1972, 0.7168], ["O", 0.8661, 0.1684, 0.8598], ["N", 0.3687, 0.7231, 0.7744], ["N", 0.9158, 0.8345, 0.774], ["Zr", 0.8107, 0.9621, 0.8751], ["O", 0.6246, 0.3767, 0.7183], ["N", 0.1647, 0.8447, 0.9599], ["O", 0.9873, 0.649, 0.7075], ["O", 0.0249, 0.5077, 0.6637], ["N", 0.2052, 0.1269, 0.762], ["O", 0.8284, 0.6626, 0.6629], ["Zr", 0.7451, 0.6769, 0.811], ["O", 0.8436, 0.1643, 0.965], ["Zr", 0.9449, 0.5261, 0.8099], ["Al", 0.3733, 0.1428, 0.8623], ["O", 0.6573, 0.8454, 0.6637], ["N", 0.0195, 0.4141, 0.7832], ["Zr", 0.5181, 0.8004, 0.8154], ["Al", 0.7686, 0.7727, 0.7452], ["O", 0.3497, 0.7987, 0.8383], ["O", 0.414, 0.1055, 0.7173], ["Al", 0.2665, 0.896, 0.8233], ["Al", 0.9904, 0.7926, 0.6828], ["O", 0.345, 0.0915, 0.9013], ["Zr", 0.1985, 0.6585, 0.871], ["O", 0.8814, 0.0953, 0.9139], ["Al", 0.9542, 0.9861, 0.7986], ["O", 0.3171, 0.161, 0.6636], ["Zr", 0.9886, 0.336, 0.6965], ["O", 0.7842, 0.5333, 0.784], ["Al", 0.8323, 0.0018, 0.9486], ["O", 0.6186, 0.6927, 0.7715], ["O", 0.3392, 0.6703, 0.9626], ["Zr", 0.1327, 0.2756, 0.7579], ["Zr", 0.8459, 0.5174, 0.7397], ["O", 0.0537, 0.6622, 0.7675], ["Zr", 0.6019, 0.5375, 0.8767], ["O", 0.2127, 0.9985, 0.8459], ["Zr", 0.165, 0.672, 0.9376], ["O", 0.089, 0.7348, 0.8293], ["O", 0.9933, 0.9972, 0.9615], ["Zr", 0.0059, 0.3267, 0.9334], ["O", 0.6379, 0.1689, 0.8924], ["O", 0.8205, 0.6533, 0.9628], ["O", 0.3877, 0.4216, 0.732], ["Al", 0.1723, 0.5858, 0.7635], ["O", 0.6083, 0.0041, 0.721], ["O", 0.1748, 0.3541, 0.6642], ["O", 0.6307, 0.4251, 0.9125], ["Zr", 0.6293, 0.1922, 0.698], ["Al", 0.4377, 0.6064, 0.7552], ["Al", 0.6768, 0.1383, 0.8537], ["O", 0.4957, 0.116, 0.8378], ["N", 0.6647, 0.8398, 0.959], ["Al", 0.3454, 0.3616, 0.9431], ["N", 0.1699, 0.8437, 0.6654], ["N", 0.1735, 0.3387, 0.9583], ["O", 0.8275, 0.1889, 0.6656], ["O", 0.751, 0.6356, 0.7203], ["Zr", 0.498, 0.7003, 0.9278], ["N", 0.3355, 0.1848, 0.9557], ["Zr", 0.451, 0.9341, 0.7551], ["O", 0.4151, 0.4903, 0.9117], ["Al", 0.9647, 0.0196, 0.7024], ["N", 0.7969, 0.6065, 0.8515], ["N", 0.7674, 0.2776, 0.8163], ["N", 0.5406, 0.6211, 0.833], ["O", 0.0483, 0.9191, 0.7138], ["Zr", 0.4276, 0.2609, 0.7498], ["Al", 0.6781, 0.4981, 0.9486], ["Zr", 0.1881, 0.6808, 0.6944], ["O", 0.2993, 0.9443, 0.785], ["O", 0.1786, 0.2714, 0.8335], ["Al", 0.6218, 0.865, 0.7009], ["O", 0.6257, 0.9709, 0.7858], ["Al", 0.6701, 0.5119, 0.6862], ["O", 0.9893, 0.9354, 0.8964], ["Zr", 0.3834, 0.4064, 0.8191], ["O", 0.1144, 0.4909, 0.9045], ["N", 0.4931, 0.3385, 0.794], ["Zr", 0.1249, 0.8993, 0.7552], ["Zr", 0.1542, 0.9799, 0.9291], ["O", 0.0609, 0.4861, 0.8442], ["O", 0.4864, 0.6973, 0.7172], ["N", 0.497, 0.0304, 0.666], ["Zr", 0.0062, 0.2864, 0.8272], ["O", 0.3603, 0.7407, 0.9052], ["N", 0.8791, 0.8934, 0.8348], ["Zr", 0.3534, 0.4956, 0.6912], ["O", 0.5138, 0.5003, 0.9637], ["O", 0.5131, 0.0319, 0.9603], ["Al", 0.5809, 0.2389, 0.806], ["O", 0.9763, 0.967, 0.6642], ["O", 0.6324, 0.9472, 0.8508], ["Al", 0.3287, 0.0189, 0.6812], ["O", 0.7893, 0.9063, 0.7188], ["N", 0.9454, 0.1414, 0.7871], ["O", 0.3306, 0.6611, 0.664], ["N", 0.1705, 0.512, 0.723], ["O", 0.6799, 0.36, 0.6639], ["N", 0.5157, 0.5069, 0.6662], ["Zr", 0.996, 0.8036, 0.8634], ["N", 0.0015, 0.4896, 0.9596], ["O", 0.5704, 0.1668, 0.7676], ["N", 0.1121, 0.7563, 0.8967]]}, "structure_after_r2scan": {"lattice_angstrom": [[9.228, 5.328, 0.0], [-9.228, 5.328, 0.0], [0.0, 0.0, 43.762]], "sites_fractional": [["Si", 0.0029, 0.5002, 0.6262], ["Si", 0.1679, 0.8345, 0.6257], ["Si", 0.9941, 0.9952, 0.6269], ["Si", 0.166, 0.3341, 0.6263], ["Si", 0.3345, 0.6665, 0.6258], ["Si", 0.3293, 0.1664, 0.6265], ["Si", 0.5028, 0.5, 0.6268], ["Si", 0.6631, 0.835, 0.6272], ["Si", 0.4985, 0.0044, 0.6273], ["Si", 0.667, 0.3348, 0.6259], ["Si", 0.8302, 0.6648, 0.6248], ["Si", 0.8295, 0.1683, 0.6274], ["C", 0.1677, 0.667, 0.6118], ["C", 0.3316, 0.0012, 0.6113], ["C", 0.1617, 0.1651, 0.6128], ["C", 0.3345, 0.4995, 0.6122], ["C", 0.4982, 0.8352, 0.6124], ["C", 0.499, 0.3324, 0.6121], ["C", 0.666, 0.6688, 0.612], ["C", 0.8312, 0.0015, 0.6131], ["C", 0.6665, 0.1685, 0.612], ["C", 0.8348, 0.5002, 0.6119], ["C", 0.9984, 0.8319, 0.6119], ["C", 0.9986, 0.3322, 0.6123], ["Si", 0.167, 0.6668, 0.5687], ["Si", 0.3332, 0.0001, 0.5687], ["Si", 0.1654, 0.1661, 0.5691], ["Si", 0.3338, 0.4998, 0.5689], ["Si", 0.4995, 0.8338, 0.5691], ["Si", 0.4997, 0.3328, 0.5689], ["Si", 0.6662, 0.6671, 0.5688], ["Si", 0.8329, 0.0006, 0.5693], ["Si", 0.6665, 0.1669, 0.5689], ["Si", 0.8337, 0.4997, 0.5687], ["Si", 0.9998, 0.8332, 0.5687], ["Si", 0.9994, 0.3327, 0.5689], ["C", 0.1667, 0.5, 0.5544], ["C", 0.3333, 0.8333, 0.5544], ["C", 0.1667, 1.0, 0.5544], ["C", 0.3333, 0.3333, 0.5544], ["C", 0.5, 0.6667, 0.5544], ["C", 0.5, 0.1667, 0.5544], ["C", 0.6667, 0.5, 0.5544], ["C", 0.8333, 0.8333, 0.5544], ["C", 0.6667, 1.0, 0.5544], ["C", 0.8333, 0.3333, 0.5544], ["C", 0.0, 0.6667, 0.5544], ["C", 0.0, 0.1667, 0.5544], ["Si", 0.1667, 0.5, 0.5111], ["Si", 0.3333, 0.8333, 0.5111], ["Si", 0.1667, 1.0, 0.5111], ["Si", 0.3333, 0.3333, 0.5111], ["Si", 0.5, 0.6667, 0.5111], ["Si", 0.5, 0.1667, 0.5111], ["Si", 0.6667, 0.5, 0.5111], ["Si", 0.8333, 0.8333, 0.5111], ["Si", 0.6667, 1.0, 0.5111], ["Si", 0.8333, 0.3333, 0.5111], ["Si", 0.0, 0.6667, 0.5111], ["Si", 0.0, 0.1667, 0.5111], ["C", 0.1667, 0.6667, 0.4967], ["C", 0.3333, 0.0, 0.4967], ["C", 0.1667, 0.1667, 0.4967], ["C", 0.3333, 0.5, 0.4967], ["C", 0.5, 0.8333, 0.4967], ["C", 0.5, 0.3333, 0.4967], ["C", 0.6667, 0.6667, 0.4967], ["C", 0.8333, 0.0, 0.4967], ["C", 0.6667, 0.1667, 0.4967], ["C", 0.8333, 0.5, 0.4967], ["C", 0.0, 0.8333, 0.4967], ["C", 0.0, 0.3333, 0.4967], ["Si", 0.1667, 0.6667, 0.4536], ["Si", 0.3333, 0.0, 0.4536], ["Si", 0.1667, 0.1667, 0.4536], ["Si", 0.3333, 0.5, 0.4536], ["Si", 0.5, 0.8333, 0.4536], ["Si", 0.5, 0.3333, 0.4536], ["Si", 0.6667, 0.6667, 0.4536], ["Si", 0.8333, 0.0, 0.4536], ["Si", 0.6667, 0.1667, 0.4536], ["Si", 0.8333, 0.5, 0.4536], ["Si", 0.0, 0.8333, 0.4536], ["Si", 0.0, 0.3333, 0.4536], ["C", 1.0, 0.5, 0.4393], ["C", 0.1667, 0.8333, 0.4393], ["C", 0.0, 0.0, 0.4393], ["C", 0.1667, 0.3333, 0.4393], ["C", 0.3333, 0.6667, 0.4393], ["C", 0.3333, 0.1667, 0.4393], ["C", 0.5, 0.5, 0.4393], ["C", 0.6667, 0.8333, 0.4393], ["C", 0.5, 1.0, 0.4393], ["C", 0.6667, 0.3333, 0.4393], ["C", 0.8333, 0.6667, 0.4393], ["C", 0.8333, 0.1667, 0.4393], ["Si", 1.0, 0.5, 0.3961], ["Si", 0.1667, 0.8333, 0.3961], ["Si", 0.0, 0.0, 0.3961], ["Si", 0.1667, 0.3333, 0.3961], ["Si", 0.3333, 0.6667, 0.3961], ["Si", 0.3333, 0.1667, 0.3961], ["Si", 0.5, 0.5, 0.3961], ["Si", 0.6667, 0.8333, 0.3961], ["Si", 0.5, 1.0, 0.3961], ["Si", 0.6667, 0.3333, 0.3961], ["Si", 0.8333, 0.6667, 0.3961], ["Si", 0.8333, 0.1667, 0.3961], ["C", 0.1667, 0.6667, 0.3817], ["C", 0.3333, 0.0, 0.3817], ["C", 0.1667, 0.1667, 0.3817], ["C", 0.3333, 0.5, 0.3817], ["C", 0.5, 0.8333, 0.3817], ["C", 0.5, 0.3333, 0.3817], ["C", 0.6667, 0.6667, 0.3817], ["C", 0.8333, 0.0, 0.3817], ["C", 0.6667, 0.1667, 0.3817], ["C", 0.8333, 0.5, 0.3817], ["C", 0.0, 0.8333, 0.3817], ["C", 0.0, 0.3333, 0.3817], ["H", 0.1667, 0.6667, 0.3572], ["H", 0.3333, 0.0, 0.3572], ["H", 0.1667, 0.1667, 0.3572], ["H", 0.3333, 0.5, 0.3572], ["H", 0.5, 0.8333, 0.3572], ["H", 0.5, 0.3333, 0.3572], ["H", 0.6667, 0.6667, 0.3572], ["H", 0.8333, 0.0, 0.3572], ["H", 0.6667, 0.1667, 0.3572], ["H", 0.8333, 0.5, 0.3572], ["H", 0.0, 0.8333, 0.3572], ["H", 0.0, 0.3333, 0.3572], ["Si", 0.9989, 0.4958, 0.9986], ["Si", 0.1679, 0.8349, 0.9989], ["Si", 0.0013, 0.9981, 0.0005], ["Si", 0.1664, 0.3312, 0.9984], ["Si", 0.3352, 0.6665, 0.0004], ["Si", 0.3336, 0.1676, 0.9968], ["Si", 0.5037, 0.5005, 0.0027], ["Si", 0.6632, 0.8305, 0.9984], ["Si", 0.5016, 0.0029, 0.998], ["Si", 0.6678, 0.3304, 0.0024], ["Si", 0.8336, 0.665, 0.0], ["Si", 0.8351, 0.1662, 0.0023], ["C", 0.1668, 0.666, 0.0133], ["C", 0.3349, 0.0022, 0.0128], ["C", 0.1678, 0.1656, 0.0134], ["C", 0.3342, 0.4987, 0.014], ["C", 0.4998, 0.835, 0.0135], ["C", 0.4995, 0.331, 0.0146], ["C", 0.6681, 0.6677, 0.0147], ["C", 0.8331, 0.9968, 0.0143], ["C", 0.6674, 0.1647, 0.0148], ["C", 0.8346, 0.499, 0.0146], ["C", 0.0003, 0.8317, 0.0139], ["C", 0.0023, 0.3329, 0.0146], ["Si", 0.1665, 0.6666, 0.057], ["Si", 0.3336, 0.0007, 0.0566], ["Si", 0.1671, 0.1665, 0.057], ["Si", 0.333, 0.4995, 0.0575], ["Si", 0.5, 0.8341, 0.057], ["Si", 0.499, 0.3321, 0.0577], ["Si", 0.6671, 0.6673, 0.0577], ["Si", 0.8331, 0.9988, 0.0575], ["Si", 0.6663, 0.1659, 0.0578], ["Si", 0.834, 0.5, 0.0576], ["Si", 0.0, 0.8329, 0.0573], ["Si", 0.0009, 0.3336, 0.0575], ["C", 0.1667, 0.5, 0.0718], ["C", 0.3333, 0.8333, 0.0718], ["C", 0.1667, 1.0, 0.0718], ["C", 0.3333, 0.3333, 0.0718], ["C", 0.5, 0.6667, 0.0718], ["C", 0.5, 0.1667, 0.0718], ["C", 0.6667, 0.5, 0.0718], ["C", 0.8333, 0.8333, 0.0718], ["C", 0.6667, 1.0, 0.0718], ["C", 0.8333, 0.3333, 0.0718], ["C", 0.0, 0.6667, 0.0718], ["C", 0.0, 0.1667, 0.0718], ["Si", 0.1667, 0.5, 0.1151], ["Si", 0.3333, 0.8333, 0.1151], ["Si", 0.1667, 1.0, 0.1151], ["Si", 0.3333, 0.3333, 0.1151], ["Si", 0.5, 0.6667, 0.1151], ["Si", 0.5, 0.1667, 0.1151], ["Si", 0.6667, 0.5, 0.1151], ["Si", 0.8333, 0.8333, 0.1151], ["Si", 0.6667, 1.0, 0.1151], ["Si", 0.8333, 0.3333, 0.1151], ["Si", 0.0, 0.6667, 0.1151], ["Si", 0.0, 0.1667, 0.1151], ["C", 0.1667, 0.6667, 0.1295], ["C", 0.3333, 0.0, 0.1295], ["C", 0.1667, 0.1667, 0.1295], ["C", 0.3333, 0.5, 0.1295], ["C", 0.5, 0.8333, 0.1295], ["C", 0.5, 0.3333, 0.1295], ["C", 0.6667, 0.6667, 0.1295], ["C", 0.8333, 0.0, 0.1295], ["C", 0.6667, 0.1667, 0.1295], ["C", 0.8333, 0.5, 0.1295], ["C", 0.0, 0.8333, 0.1295], ["C", 0.0, 0.3333, 0.1295], ["Si", 0.1667, 0.6667, 0.1726], ["Si", 0.3333, 0.0, 0.1726], ["Si", 0.1667, 0.1667, 0.1726], ["Si", 0.3333, 0.5, 0.1726], ["Si", 0.5, 0.8333, 0.1726], ["Si", 0.5, 0.3333, 0.1726], ["Si", 0.6667, 0.6667, 0.1726], ["Si", 0.8333, 0.0, 0.1726], ["Si", 0.6667, 0.1667, 0.1726], ["Si", 0.8333, 0.5, 0.1726], ["Si", 0.0, 0.8333, 0.1726], ["Si", 0.0, 0.3333, 0.1726], ["C", 1.0, 0.5, 0.1869], ["C", 0.1667, 0.8333, 0.1869], ["C", 0.0, 0.0, 0.1869], ["C", 0.1667, 0.3333, 0.1869], ["C", 0.3333, 0.6667, 0.1869], ["C", 0.3333, 0.1667, 0.1869], ["C", 0.5, 0.5, 0.1869], ["C", 0.6667, 0.8333, 0.1869], ["C", 0.5, 1.0, 0.1869], ["C", 0.6667, 0.3333, 0.1869], ["C", 0.8333, 0.6667, 0.1869], ["C", 0.8333, 0.1667, 0.1869], ["Si", 1.0, 0.5, 0.2301], ["Si", 0.1667, 0.8333, 0.2301], ["Si", 0.0, 0.0, 0.2301], ["Si", 0.1667, 0.3333, 0.2301], ["Si", 0.3333, 0.6667, 0.2301], ["Si", 0.3333, 0.1667, 0.2301], ["Si", 0.5, 0.5, 0.2301], ["Si", 0.6667, 0.8333, 0.2301], ["Si", 0.5, 1.0, 0.2301], ["Si", 0.6667, 0.3333, 0.2301], ["Si", 0.8333, 0.6667, 0.2301], ["Si", 0.8333, 0.1667, 0.2301], ["C", 0.1667, 0.6667, 0.2446], ["C", 0.3333, 0.0, 0.2446], ["C", 0.1667, 0.1667, 0.2446], ["C", 0.3333, 0.5, 0.2446], ["C", 0.5, 0.8333, 0.2446], ["C", 0.5, 0.3333, 0.2446], ["C", 0.6667, 0.6667, 0.2446], ["C", 0.8333, 0.0, 0.2446], ["C", 0.6667, 0.1667, 0.2446], ["C", 0.8333, 0.5, 0.2446], ["C", 0.0, 0.8333, 0.2446], ["C", 0.0, 0.3333, 0.2446], ["H", 0.1667, 0.6667, 0.269], ["H", 0.3333, 0.0, 0.269], ["H", 0.1667, 0.1667, 0.269], ["H", 0.3333, 0.5, 0.269], ["H", 0.5, 0.8333, 0.269], ["H", 0.5, 0.3333, 0.269], ["H", 0.6667, 0.6667, 0.269], ["H", 0.8333, 0.0, 0.269], ["H", 0.6667, 0.1667, 0.269], ["H", 0.8333, 0.5, 0.269], ["H", 0.0, 0.8333, 0.269], ["H", 0.0, 0.3333, 0.269], ["O", 0.6597, 0.7358, 0.8952], ["O", 0.4472, 0.3159, 0.8597], ["N", 0.8281, 0.3058, 0.7281], ["Zr", 0.5344, 0.1726, 0.9284], ["O", 0.2605, 0.8181, 0.7276], ["O", 0.3081, 0.4401, 0.7812], ["O", 0.663, 0.332, 0.9645], ["Zr", 0.7893, 0.177, 0.7711], ["N", 0.0302, 0.1858, 0.7177], ["O", 0.8614, 0.1507, 0.8599], ["N", 0.3657, 0.7037, 0.7745], ["N", 0.9141, 0.8166, 0.7742], ["Zr", 0.8101, 0.9468, 0.8754], ["O", 0.6194, 0.3615, 0.7182], ["N", 0.165, 0.8393, 0.9594], ["O", 0.984, 0.6405, 0.7078], ["O", 0.0218, 0.5007, 0.6637], ["N", 0.2025, 0.1114, 0.762], ["O", 0.8265, 0.6566, 0.6631], ["Zr", 0.7437, 0.6561, 0.8117], ["O", 0.842, 0.1588, 0.9648], ["Zr", 0.9484, 0.508, 0.809], ["Al", 0.3756, 0.1246, 0.8627], ["O", 0.6561, 0.8405, 0.6638], ["N", 0.0246, 0.3976, 0.7832], ["Zr", 0.5168, 0.7813, 0.8149], ["Al", 0.7659, 0.7586, 0.7457], ["O", 0.3483, 0.7796, 0.8376], ["O", 0.4079, 0.0891, 0.7174], ["Al", 0.2656, 0.8774, 0.823], ["Al", 0.9887, 0.7842, 0.6829], ["O", 0.343, 0.0794, 0.902], ["Zr", 0.1963, 0.6395, 0.8704], ["O", 0.8807, 0.082, 0.9138], ["Al", 0.9483, 0.9663, 0.799], ["O", 0.3151, 0.1562, 0.6636], ["Zr", 0.9851, 0.3246, 0.6965], ["O", 0.7839, 0.5146, 0.7846], ["Al", 0.8305, 0.9952, 0.9489], ["O", 0.6173, 0.6776, 0.7723], ["O", 0.3398, 0.6661, 0.9625], ["Zr", 0.1289, 0.2583, 0.7585], ["Zr", 0.8415, 0.5059, 0.7396], ["O", 0.0495, 0.643, 0.7672], ["Zr", 0.5988, 0.5231, 0.8766], ["O", 0.2152, 0.9805, 0.8463], ["Zr", 0.1655, 0.6662, 0.9369], ["O", 0.087, 0.7175, 0.8291], ["O", 0.9935, 0.9935, 0.962], ["Zr", 0.0063, 0.3201, 0.934], ["O", 0.6324, 0.1551, 0.8919], ["O", 0.8189, 0.6476, 0.9628], ["O", 0.3879, 0.4093, 0.7313], ["Al", 0.1708, 0.572, 0.7623], ["O", 0.6059, 0.9908, 0.7206], ["O", 0.1711, 0.3464, 0.6642], ["O", 0.6273, 0.4126, 0.913], ["Zr", 0.6261, 0.1795, 0.6976], ["Al", 0.4375, 0.5886, 0.7555], ["Al", 0.6732, 0.1189, 0.8536], ["O", 0.4959, 0.0973, 0.8374], ["N", 0.6633, 0.8341, 0.9592], ["Al", 0.3447, 0.3558, 0.9433], ["N", 0.1683, 0.837, 0.6655], ["N", 0.1736, 0.3329, 0.9587], ["O", 0.8241, 0.1821, 0.6656], ["O", 0.7437, 0.6196, 0.7208], ["Zr", 0.4977, 0.691, 0.9279], ["N", 0.3346, 0.1799, 0.956], ["Zr", 0.4473, 0.9149, 0.7549], ["O", 0.4125, 0.4803, 0.9117], ["Al", 0.9616, 0.0092, 0.7028], ["N", 0.7929, 0.5906, 0.8523], ["N", 0.7672, 0.2578, 0.8152], ["N", 0.5372, 0.5994, 0.8332], ["O", 0.0453, 0.9091, 0.714], ["Zr", 0.4266, 0.2469, 0.7496], ["Al", 0.6775, 0.4918, 0.9485], ["Zr", 0.1842, 0.6702, 0.6936], ["O", 0.2971, 0.9265, 0.7849], ["O", 0.1757, 0.2539, 0.8341], ["Al", 0.621, 0.8511, 0.7013], ["O", 0.6225, 0.9518, 0.7855], ["Al", 0.6658, 0.5005, 0.6861], ["O", 0.9952, 0.9257, 0.8963], ["Zr", 0.3806, 0.3836, 0.8192], ["O", 0.1162, 0.4783, 0.9048], ["N", 0.4925, 0.319, 0.7938], ["Zr", 0.1225, 0.8847, 0.755], ["Zr", 0.1543, 0.9796, 0.9306], ["O", 0.0558, 0.4655, 0.8444], ["O", 0.4874, 0.6846, 0.7179], ["N", 0.4943, 0.0255, 0.6656], ["Zr", 0.0023, 0.2664, 0.8275], ["O", 0.3591, 0.728, 0.9047], ["N", 0.8777, 0.8752, 0.8354], ["Zr", 0.3513, 0.4853, 0.691], ["O", 0.5135, 0.4961, 0.9637], ["O", 0.5114, 0.0272, 0.9606], ["Al", 0.5802, 0.2194, 0.8054], ["O", 0.975, 0.9623, 0.6643], ["O", 0.6304, 0.9285, 0.8509], ["Al", 0.3259, 0.0132, 0.6804], ["O", 0.7875, 0.8929, 0.7195], ["N", 0.9424, 0.1229, 0.7873], ["O", 0.3308, 0.6552, 0.6641], ["N", 0.1701, 0.5019, 0.7219], ["O", 0.6779, 0.3528, 0.664], ["N", 0.5134, 0.4997, 0.666], ["Zr", 0.9983, 0.7906, 0.8634], ["N", 0.0024, 0.4845, 0.9594], ["O", 0.5675, 0.1477, 0.7671], ["N", 0.1073, 0.7339, 0.8957]]}, "definitions": "The barrier for holes is the channel's valence edge less the insulator's, and that for electrons is the insulator's conduction edge less the channel's. By our own rule, the glass's valence edge passes over one filled level for every 20 anions, which in oxides usually puts it 0.2 to 0.7 eV under the highest, and with nitrogen can put it further. Its conduction edge passes over up to as many empty levels that are spread over fewer than ten atoms.", "run_times": ["r²SCAN and HSE06 on the channel's crystal (8 atoms): 8 s on 16 vCPUs (Intel Xeon).", "melt, quench and vibrations of the glass with PET-MAD, 6 runs (110 atoms): 2,442 to 2,514 s each on 4 vCPUs (AMD EPYC).", "r²SCAN relaxation of the glass in the DFT code, 6 runs (110 atoms): 165 to 437 s each on 16 vCPUs (AMD EPYC).", "levels of the glass in the DFT code, once with HSE06 and twice with dielectric-dependent PBE0, 6 runs (110 atoms): 210 to 384 s each on 16 vCPUs (AMD EPYC, Intel Xeon).", "melt and quench of the insulator on the channel with PET-MAD, 10 runs (281 atoms): 1,113 to 1,869 s each on 16 vCPUs (AMD EPYC).", "r²SCAN relaxation of the stack in the DFT code, 10 runs (377 atoms): 162 to 458 s each on 16 vCPUs (Intel Xeon)."]}